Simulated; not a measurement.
{"formula": "Mn2In2O7", "space_group": "Fd-3m", "property": "dielectric response", "method": {"name": "r²SCAN+U (U = 1.7 eV on Mn) finite displacements for the vibrations and the Born charges, by forces and Berry phases, and HSE06 perturbation theory for the electronic permittivity, at 0 K, in its magnetic order", "program": "dft", "known_error": "In our tests of this method on magnetic insulators in which HSE06 gave a value, most of them with a U, the electronic permittivity was typically 5% from the measured one (12 crystals, whose mean errors reached 10%), and the static one typically 7% (15, many measured at room temperature, whose mean errors reached 21%)."}, "notes": ["Perturbation theory here doesn't take r²SCAN with spin, so the electronic permittivity is HSE06's, on the same structure.", "The indices and the reflectance, at normal incidence, hold well below the gap and above the vibrations, and the polarisability is by Clausius and Mossotti's relation.", "Tensors have x along a and y in the plane of a and b, and a Born tensor is that of the atom at its site's listed position, with a row for each direction of the field. An element's sites are numbered in the structure's order.", "The listed frequencies are harmonic, at Γ and transverse, with each degenerate set given once. Stability away from Γ wasn't calculated.", "The remaining notes are on the crystal's structure and ground state.", "In our tests on oxides, the gap in r²SCAN with a U missed measured ones by 0.5 eV on average, and was about as often too wide as too narrow.", "r²SCAN+U can choose the wrong magnetic order, or give one to a crystal that really has none."], "values": {"static_permittivity": 20.2, "electronic_permittivity": 6.44, "ionic_permittivity": 13.8, "refractive_index": 2.54, "principal_refractive_indices": [2.538, 2.538, 2.538], "birefringence": 0.0, "reflectance_below_the_gap": 0.189, "electronic_polarisability_Å3_per_formula_unit": 17.7, "static_permittivity_tensor": [[20.2, 0, 0], [0, 20.2, 0], [0, 0, 20.2]], "electronic_permittivity_tensor": [[6.44, 0, 0], [0, 6.44, 0], [0, 0, 6.44]], "born_charges_e": [{"site": "Mn", "mean": 4.65, "tensor": [[4.65, -0.35, -0.35], [-0.35, 4.65, -0.35], [-0.35, -0.35, 4.65]]}, {"site": "In", "mean": 3.6, "tensor": [[3.6, -0.15, -0.15], [-0.15, 3.6, -0.15], [-0.15, -0.15, 3.6]]}, {"site": "O1", "mean": -2.23}, {"site": "O2", "mean": -2.38, "tensor": [[-1.67, 0, 0], [0, -2.73, 1.38], [0, 1.38, -2.73]]}], "infrared_active_frequencies_cm-1": [133, 160, 279, 352, 468, 543, 603], "permittivity_that_each_adds": [7.02, 0.0, 0.7, 0.02, 4.31, 0.55, 1.18], "other_optical_frequencies_cm-1": [68, 108, 230, 252, 273, 286, 298, 351, 363, 375, 427, 486, 507, 541, 550, 619, 672, 751], "highest_polar_longitudinal_frequency_cm-1": 734}, "structure": {"origin_choice": 2, "cell": {"a": 9.734}, "sites": [["Mn", "16c", 0, 0, 0], ["In", "16d", 0.5, 0.5, 0.5], ["O", "8b", 0.375, 0.375, 0.375], ["O", "48f", 0.3309, 0.125, 0.125]], "relaxed_in": "r²SCAN+U (U = 1.7 eV on Mn)", "starting_structure": "a calculated one from the Materials Project"}, "ground_state": {"method": "r²SCAN+U", "program": "dft", "energy_above_hull_meV_per_atom": 0, "magnetic_order": "ferromagnetic"}, "notes_on_the_results": {"notes": ["Of the 13.8 that the ions add to the mean permittivity, 7.02 comes from the vibration at 133 cm⁻¹ (kinetic energy 57% In, 27% Mn and 17% O), 4.31 from that at 468 cm⁻¹ (50% O and 44% Mn) and 1.18 from that at 603 cm⁻¹ (86% O and 13% Mn). The polar vibrations' mean frequency, weighted by what each adds and taken over inverse squares, is 179 cm⁻¹.", "The lowest optical vibration's kinetic energy is 100% In, and the highest one's 100% O.", "The structure's symmetry forbids piezoelectricity.", "For comparison, the crystal was relaxed again and calculated wholly in PBEsol, with a U of 3.9 eV on Mn. Its volume there is 0.3% larger. That gives a mean electronic permittivity of 8.08 and a static one of 20.6, with the lowest vibration at 69 cm⁻¹. That relaxation, and any run in PBEsol with phonons or Berry phases, count in this record's times, but not in its values.", "The remaining notes are on the crystal's structure and ground state.", "The gap depends on the magnetic order: on the k-points of the final runs in r²SCAN+U, an order with opposed spins at +12.9 meV per Mn has a gap about 0.4 eV wider than the given order's."]}, "run_times": {"this_property": ["r²SCAN+U finite-difference Γ-point phonons with their ground state (22 atoms, 4×4×4 k-mesh, spin-polarised): 19 s on one H100 GPU.", "r²SCAN+U single point with Berry-phase polarisation, 3 runs (22 atoms, 5×5×5 k-mesh, spin-polarised): 36 s to 3.0 min each on 16 vCPUs, summing to 4.5 min.", "r²SCAN+U single point with Berry-phase polarisation, 4 runs (22 atoms, 5×5×5 k-mesh, spin-polarised): 11 to 16 s each on one H100 GPU, summing to 52 s.", "HSE06 single point (22 atoms, 3×3×3 k-mesh, spin-polarised): 18 s on 16 vCPUs (AMD EPYC).", "HSE06 DFPT permittivity and Born charges with their ground state (22 atoms, 3×3×3 k-mesh, 6×6×6 k-mesh for the field's response in a reduced basis, 2×2×2 k-mesh for the exact exchange in that response, spin-polarised): 9.7 min on 32 vCPUs (AMD EPYC).", "PBEsol+U single point, 2 runs (22 atoms, spin-polarised): 12 s (6×6×6 k-mesh) and 18 s (4×4×4 k-mesh) on 4 vCPUs (AMD EPYC).", "PBEsol+U relaxation (22 atoms, 4×4×4 k-mesh, spin-polarised, 5 steps): 20 s on 4 vCPUs (Intel Xeon 6975P-C).", "PBEsol+U single point with band energies, 6 runs (22 atoms, 6×6×6 k-mesh, spin-polarised): from 13 s (bands at 6 k-points) to 54 s (bands at 20 k-points) on 4 vCPUs, summing to 2.7 min.", "PBEsol+U DFPT Γ-point phonons, permittivity and Born charges with their ground state (22 atoms, 4×4×4 k-mesh, 6×6×6 k-mesh for the field's response in a reduced basis, spin-polarised): 3.9 min on 16 vCPUs (AMD EPYC).", "Together these used 7.7 vCPU-hours and 72 s of an H100."]}}